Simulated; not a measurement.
{"formula": "InGaP2", "space_group": "R3m", "property": "self-trapping of a carrier as a small polaron", "of": {"carrier": "hole"}, "method": {"name": "r²SCAN supercell at one k-point, searched from several distortions in PBEsol, with the carrier's self-interaction avoided by taking its energy from an orbital of the distorted, neutral cell and its forces from a run with a twentieth of it", "program": "VASP 6.6.1, with our DFT code for the permittivities", "known_error": "In 34 cases in oxides and halides, of which only three were free holes, it agreed with measurement on whether a carrier traps itself."}, "notes": ["A starting distortion around a single atom was calculated for P and In, and for no other element."], "caution": "The crystal's structure or ground state is in some doubt; see the notes after the results.", "structure": {"cell": {"a": 4.014, "c": 19.761}, "sites": [["In", "3a", 0, 0, 0], ["Ga", "3a", 0, 0, 0.4997], ["P", "3a", 0, 0, 0.1293], ["P", "3a", 0, 0, 0.6187]], "relaxed_in": "r²SCAN", "starting_structure": "a calculated one from the Materials Project"}, "values": {"trapping_energy_eV": 0.0}, "ground_state": {"method": "r²SCAN", "program": "our DFT code", "energy_above_hull_meV_per_atom": 42, "magnetic_order": "none"}, "notes_on_the_results": {"notes": ["The supercell has 48 atoms, and its images lie 10.6 Å apart. In that cell, at one mean-value k-point, away from Γ, VASP relaxed three starting distortions with PBEsol, in which none bound the hole, and then the likeliest of them with r²SCAN. In r²SCAN, at that k-point, the undistorted cell's highest filled orbital is 71% on P, 18% on In and 11% on Ga, counting only what lies within spheres about the atoms.", "No self-trapped hole was found. From the likeliest starting structure it spread too far to count as localised in both functionals, even when the forces that it exerts on the atoms were artificially increased. So the trapping energy is given as 0. A large polaron, wider than the cell, isn't ruled out.", "The remaining notes are on the crystal's structure and ground state.", "Another structure of this formula, one from Alexandria in space group I-42d, lies 30 meV per atom below the crystal.", "At its size, the gap in r²SCAN is typically 20 to 40% too narrow, by our tests, and can be under half the real one."]}, "run_times": {"this_property": ["Our DFT code, r²SCAN single point (4 atoms, 108 k-points): 6 s on 4 vCPUs (AMD EPYC).", "Our DFT code, r²SCAN DFPT Γ-point phonons, permittivity and Born charges with their ground state (4 atoms, 256 k-points, 864-point k-mesh for the density and further k-points of its own for the field's response): 25 s on 16 vCPUs (AMD EPYC)."]}}